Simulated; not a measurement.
{"formula": "Ca2MgCu4Si3", "space_group": "P-4m2", "property": "plasma frequency and Fermi velocity", "method": {"name": "r²SCAN", "program": "The DFT code and BoltzTraP2 26.3.1", "known_error": "In our tests on 28 metals, its plasma frequencies missed the measured ones by 13% in the median and were mostly too high, most of all in the magnets Fe and FeSn, at 1.7 and 2.6 times the measured."}, "notes": ["BoltzTraP2 interpolated the bands from 312 irreducible k-points. The sums over the Fermi surface are at 300 K, without spin–orbit coupling. The plasma frequency is Drude's, unscreened. All electrons are taken to have one mean free path λ, which isn't calculated. Correlations that make electrons heavier are left out."], "structure": {"cell": {"a": 4.101, "c": 10.005}, "sites": [["Ca", "2g", 0, 0.5, 0.2644], ["Mg", "1a", 0, 0, 0], ["Cu", "1c", 0.5, 0.5, 0.5], ["Cu", "1d", 0, 0, 0.5], ["Cu", "2g", 0, 0.5, 0.857], ["Si", "1b", 0.5, 0.5, 0], ["Si", "2g", 0, 0.5, 0.6253]], "relaxed_in": "r²SCAN", "starting_structure": "a calculated one from the Alexandria database"}, "values": {"plasma_frequency_eV": 5.19, "rms_fermi_velocity_1e5_m_per_s": 6.74, "resistivity_times_mean_free_path_1e-16_ohm_m2": 13.1, "lowest_plasma_frequency_eV": 5.14, "highest_plasma_frequency_eV": 5.29, "resistivity_times_mean_free_path_along_best_axis_1e-16_ohm_m2": 13.0, "resistivity_times_mean_free_path_along_worst_axis_1e-16_ohm_m2": 13.3}, "ground_state": {"method": "r²SCAN", "program": "dft", "energy_above_hull_meV_per_atom": 45, "magnetic_order": "none"}, "notes_on_the_results": {"notes": ["The plasma frequency is 5.14 eV in the ab plane and 5.29 along c, with a root mean square of 5.19. On their own k-mesh, these sums have 0.38 states per eV and atom at the Fermi level.", "The resistivity times λ is 13.0 × 10⁻¹⁶ Ω m² in the ab plane and 13.3 along c, with a harmonic mean of 13.1."]}, "run_times": {"this_property": ["r²SCAN single point with band energies (10 atoms, 256 k-points, bands at 56 k-points): 24 s on 4 vCPUs (AMD EPYC).", "r²SCAN single point with band energies, 4 runs (10 atoms, 256 k-points): from 13 s (bands at 135 k-points) to 24 s (bands at 320 k-points) on 16 vCPUs (AMD EPYC), summing to 77 s.", "BoltzTraP2, band interpolation and Boltzmann transport, 3 runs (10 atoms, 6 bands): from 7 s (56 irreducible k-points) to 7 s (312 irreducible k-points) on 4 vCPUs (Intel Xeon), summing to 21 s.", "Together these used 24 vCPU-minutes."]}}